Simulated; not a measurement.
{"step": "N(CH3)2* + NH3* → HN(CH3)2* + NH2*", "face": "HfN(100)", "about": "Part of a network of reactions for the thermal atomic layer deposition of HfN on itself. The slab was cut from the crystal at rev-vdW-DF2's lattice (a = 4.529 Å), and is 6.9 Å thick, with its lowest 50% of atoms held and Hf and N outermost. In rev-vdW-DF2 it had the lowest surface energy of 6 endings with the film's own formula, of 6 low-index faces that aren't polar, each in its smallest cell. In rev-vdW-DF2's tests of this slab with Cl, CO and an adatom, a finer k-mesh than the energies' moved an energy of adsorption by up to 0.02 eV (1.1%), a wider cell (where the site was the same) by 0.01 eV (0.6%), and more held layers by 0.07 eV (3.0%), where the percentages are of those energies' mean size. Its low work function can bring the program's warning of density in the vacuum, but 7.5 Å more vacuum moved the energies of NH₃, NH₂ and Br by at most 0.001 eV (0.1% of their binding). Vibrations are taken on a rigid slab, so by the reduced mass the stretch of a bond to one of its N, other than H's, can be a quarter or more too low.", "method": "Plane-wave PAW DFT in our DFT code. rev-vdW-DF2 made the structures and vibrations, from starts that learned potentials proposed, and r²SCAN+rVV10, optB88-vdW and RPBE are single points on those structures. optB88-vdW is close kin to rev-vdW-DF2, so their agreement shows little, and RPBE has no dispersion, so it binds large fragments too weakly. A star marks what is adsorbed. Each fragment is alone in its cell on a clean face, where a film that grows is crowded and rough. Energies are electronic, with no zero-point energy unless they say so. The slab is Hf40N40, with its lowest 40 atoms held, in a cell of 1.03 nm² by 25 Å, with a dipole correction. Its k-mesh is 2×2 shifted for structures and 3×3 for energies, which are extrapolated from a Gaussian smearing of 0.2 eV. Each energy had a search for lower electronic states. rev-vdW-DF2's also tested for a magnet, and the other methods have spin only where it found one. Wavenumbers are with the slab held still, so by the reduced mass the stretch of a bond to one of its atoms is too low, by up to about half where that atom is much the lighter. Reactants and products are each at their lowest found, and apart, from runs that aren't among those timed here. Atoms count as bonded within 1.22 times the sum of their covalent radii plus 0.1 Å, and hollows of different stacking aren't told apart.", "search": "The learned potential PET-MAD began 18 scans and 40 guesses with the bonds half made, and refined the lowest, which it also tried at 24 other places. Another learned potential climbed from 32 copies of the lowest tops. DFT tried 1 of the lowest paths, and a lower one may exist. Moves between sites and conformers are taken to be faster than the step. One calculator jumped between all these structures, which is the likely cause of any warning on its trajectory's energy.", "known_errors": ["Against 15 barriers of small molecules on Ru, Rh, Ir and NiAl, derived from measurements (three are those of functionals that match molecular beams, one of them RPBE), the mean absolute error was 0.41 eV (46% of the mean size) in rev-vdW-DF2, 0.50 (55%) in r²SCAN+rVV10, 0.35 (39%) in optB88-vdW and 0.16 (18%) in RPBE. On average rev-vdW-DF2 put the 7 from the gas 0.56 eV (77%) too low, the 5 splittings on the surface 0.29 eV (31%) too low and the 3 recombinations 0.28 eV (22%) too high. In rev-vdW-DF2, 29 differences between them of over 0.2 eV (0.87 on average) were 58% off, and 86% had the right sign. So rev-vdW-DF2 missed our pass mark (0.2 eV and 25%, with differences under 50% off and 85% right in sign). RPBE met it. Trends between faces are barely tested. No measured case had a halogen, a precursor or a large ligand, or was on Mo or a silicide.", "A random 162 steps were searched again on PET-MAD alone, about three times as hard and from another seed. In rev-vdW-DF2 its top was over 0.1 eV lower (about 14% of a typical barrier) in 24, and that much higher in 11. Only 10 of the lower ones were converged saddles that lead to the products, and those were at most 0.5 eV lower.", "As a test of the program alone, VASP made r²SCAN+rVV10 single points on the same structures for 1099 steps of smaller fragments without spin. Its barriers differed from our DFT code's by a mean 0.004 eV (0.6% of their mean size), and by at most 0.03."], "outcome": "The top is a saddle that was converged on DFT's forces, with a negative curvature along its mode. DFT relaxations from its two sides gave the structures before and after it. Those could stop at 0.05 eV/Å, so either may be a shelf and no true minimum.", "top_above_the_reactants_eV": {"rev-vdW-DF2": -0.12, "r²SCAN+rVV10": -0.14, "optB88-vdW": -0.11, "RPBE": 0.03, "range": "0.17 eV, of values near zero (0.03 eV without RPBE)"}, "reaction_energy_eV": {"rev-vdW-DF2": 0.01, "r²SCAN+rVV10": -0.01, "optB88-vdW": 0.01, "RPBE": 0.22, "range": "0.23 eV, of values near zero (0.02 eV without RPBE)", "signs": "too near zero to tell"}, "rates": {"about": "By transition-state theory, at kT/h over the highest in free energy of the top and the two sides, with no tunnelling, diffusion or count of equivalent paths. Where two fragments meet, a constant is per site, and is to be multiplied by both coverages. The adsorbate's atoms vibrate harmonically on a rigid slab, with imaginary modes and those under 50 cm⁻¹ raised to that, which understates the entropy of what is loosely bound.", "°C": [200, 300, 400], "forward": {"rev-vdW-DF2_zero_point_change_to_the_top_eV": -0.08, "rev-vdW-DF2_prefactor_over_the_top_at_300_°C_per_s": "5.0e+10", "log10_rate_constant_per_s": {"rev-vdW-DF2": [10.0, 10.2, 10.3], "r²SCAN+rVV10": [10.3, 10.4, 10.5], "optB88-vdW": [10.1, 10.2, 10.3], "RPBE": [7.8, 8.4, 8.8], "range": [2.5, 2.0, 1.7], "range_without_RPBE": [0.3, 0.2, 0.2]}}, "backward": "In every method its free energy only falls, so it's at the theory's ceiling of kT/h, about 1e13 per s."}, "in_rev-vdW-DF2": {"apart": {"N(CH3)2*": "N to 1 Hf", "NH3*": "N to 1 Hf", "HN(CH3)2*": "N to 1 Hf", "NH2*": "N to 2 Hf"}, "along_the_path": {"before": {"eV_against_the_top_on_the_structures_mesh": -0.14, "parting_N10–H11_Å": 1.06, "forming_N5–H11_Å": 1.86, "bonded": "N to 1 Hf (×2)"}, "top": {"eV_against_the_top_on_the_structures_mesh": 0.0, "parting_N10–H11_Å": 1.31, "forming_N5–H11_Å": 1.33, "bonded": "N to 1 Hf (×2)"}, "after": {"eV_against_the_top_on_the_structures_mesh": -0.15, "parting_N10–H11_Å": 1.81, "forming_N5–H11_Å": 1.07, "bonded": "N to 1 Hf (×2)"}}, "at_the_top": {"bonds_to_the_slab_Å": {"N5–Hf(s)": [2.27], "N10–Hf(s)": [2.26]}, "own_bonds_Å": {"C1–N5": 1.46, "N5–C6": 1.46, "N5–H11": 1.33, "N10–H11": 1.31}, "bader_charge_e": -0.73, "bader_charges_e": {"C1": 0.33, "N5": -1.12, "C6": 0.33, "N10": -1.21}, "work_function_eV": {"clean": 2.87, "with_it": 2.66}, "d_band_centre_of_the_bonded_atoms_when_clean_eV": 1.44, "largest_move_of_a_slab_atom_Å": 0.15, "wavenumbers_cm-1": "978i 58 104 105 157 185 211 243 253 271 400 449 465 555 619 707 912 1023 1065 1119 1122 1192 1370 1399 1412 1420 1431 1435 1446 1548 1645 2851 2858 2902 2904 2919 2921 3348 3427", "structure_Å": "C1 0.00 0.00 2.99; H2 -1.08 -0.22 3.02; H3 0.35 0.10 4.04; H4 0.13 0.99 2.51; N5 0.76 -1.01 2.26; C6 0.74 -2.27 3.00; H7 1.43 -3.00 2.52; H8 -0.26 -2.73 3.03; H9 1.09 -2.14 4.04; N10 3.26 -0.19 2.25; H11 2.02 -0.60 2.31; H12 3.86 -0.85 2.75; H13 3.35 0.70 2.75; Hf(s) 0.50 -1.11 0.01; Hf(s) 3.56 -0.09 0.01"}}, "notes": ["In rev-vdW-DF2, r²SCAN+rVV10, optB88-vdW, RPBE the top lies below the reactants or the products, so the barrier is only the rise to the higher of those."], "notes_on_the_results": {"doubts": ["The minimum just after the top lies 0.28 eV below the products apart, so the way back from there is that much higher.", "The minimum just before the top, with the reactants side by side, lies 0.28 eV below them apart, so the barrier from there is that much higher."]}, "run_times": ["a search for a fragment's poses with the learned potential PET-MAD (89 atoms): 478 s on 16 vCPUs (AMD EPYC).", "a search for a step's saddles with the learned potential PET-MAD (93 atoms): 1,319 s on 16 vCPUs (Intel Xeon).", "rev-vdW-DF2 search for a saddle and its ends in our DFT code, with the learned potential PET-MAD choosing the steps (93 atoms): 891 s on 16 vCPUs (Intel Xeon).", "rev-vdW-DF2 relaxation of a slab in our DFT code (80 atoms): 41 s on 16 vCPUs (AMD EPYC).", "rev-vdW-DF2 single point on a slab in our DFT code, with a search for lower electronic states, 3 runs (80 to 93 atoms): 50 to 641 s each on 16 vCPUs (AMD EPYC, Intel Xeon).", "r²SCAN+rVV10 single point on a slab in our DFT code, with a search for lower electronic states, 2 runs (80 to 93 atoms): 185 to 263 s each on 16 vCPUs (AMD EPYC, Intel Xeon).", "optB88-vdW single point on a slab in our DFT code, with a search for lower electronic states, 2 runs (80 to 93 atoms): 68 to 187 s each on 16 vCPUs (AMD EPYC, Intel Xeon).", "RPBE single point on a slab in our DFT code, with a search for lower electronic states, 2 runs (80 to 93 atoms): 60 to 110 s each on 16 vCPUs (AMD EPYC).", "searches for saddles and their ends with a learned potential, and not DFT (93 atoms): 6 s on one shared H100.", "rev-vdW-DF2 force constants of an adsorbate by finite differences in our DFT code, 3 runs (93 atoms): 590 to 709 s each on 16 vCPUs (AMD EPYC, Intel Xeon)."]}